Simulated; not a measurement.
{"formula": "HgCN2", "space_group": "P2_1/c", "property": "spin–orbit splittings at the band edges", "method": {"name": "r²SCAN with spin–orbit coupling", "program": "dft", "known_error": "In our tests on 11 semiconductors with no atom heavier than tellurium, r²SCAN's split-off energies were typically 5% under the measured ones (in Carrier and Wei, arXiv:cond-mat/0403409), while its gaps are usually too narrow, and its spin splittings have had only one test against measurement (Sakano et al., arXiv:1205.3005)."}, "notes": ["The bands, and so the gap, were made self-consistent with spin–orbit coupling, with no atom moved.", "The crystal has an inversion, which with time reversal keeps every level twofold, so no band's spins are split.", "Coordinates of k are in the reciprocal axes of the conventional cell.", "The remaining notes are on the crystal's structure and ground state.", "The gap in r²SCAN+rVV10 is typically 20 to 30% too narrow, by our tests."], "caution": "The crystal's structure or ground state is in some doubt; see the notes after the results.", "structure": {"cell": {"a": 5.488, "b": 6.997, "c": 6.724, "beta": 111.48}, "sites": [["Hg", "4e", 0.0075, 0.1138, 0.2557], ["C", "4e", 0.434, 0.6386, 0.7753], ["N", "4e", 0.1835, 0.6385, 0.7086], ["N", "4e", 0.3344, 0.1365, 0.6702]], "relaxed_in": "r²SCAN+rVV10", "starting_structure": "a calculated one from the Materials Project"}, "values": {"r²SCAN_gap_without_the_coupling_eV": 2.23, "r²SCAN_gap_with_the_coupling_eV": 2.23, "valence_top_at": "near k = (0.37, 0, −0.33)", "conduction_bottom_at": "near k = (0, 0.31, 0)", "valence_spin_splitting_meV": 0, "valence_spin_splitting_coefficient_α_eV_Å": 0, "conduction_spin_splitting_meV": 0, "conduction_spin_splitting_coefficient_α_eV_Å": 0}, "ground_state": {"method": "r²SCAN+rVV10", "program": "dft", "energy_above_hull_meV_per_atom": 439, "magnetic_order": "none"}, "notes_on_the_results": {"notes": ["Without the coupling, neither edge is a threefold level that lies clear of the other bands, so no split-off energy is given.", "The remaining notes are on the crystal's structure and ground state.", "Another structure of this formula, one from the Materials Project in space group Pbca, lies 29 meV per atom below the crystal."]}, "run_times": {"this_property": ["r²SCAN single point (16 atoms, 40 k-points): 5 s on 4 vCPUs (AMD EPYC).", "r²SCAN single point (16 atoms, 168 k-points): 10 s on 16 vCPUs (Intel Xeon).", "r²SCAN single point with band energies (16 atoms, 40 k-points, bands at 104 k-points): 6 s on 16 vCPUs (AMD EPYC).", "r²SCAN single point with band energies, 2 runs (16 atoms, 40 k-points): 9 s (bands at 26 k-points) and 9 s (bands at 10 k-points) on 4 vCPUs (AMD EPYC).", "r²SCAN+SOC single point with band energies (16 atoms, 40 k-points, with a search for the band edges): 3.6 min on 16 vCPUs (AMD EPYC).", "Together these used 63 vCPU-minutes."]}}